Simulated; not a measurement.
{"property": "capture of carriers at a defect's level", "host": "α-Al₂O₃", "formula": "Al2O3", "space_group": "R-3c", "defect": "La on a site of Al next to Y on a site of Al", "symbol": "La_Al–Y_Al", "level": "(+1/0)", "series": ["Capture at the levels of La_Al–Y_Al in α-Al₂O₃", "Capture at the (+1/0) level of La_Al in α-Al₂O₃, alone and with a neighbouring defect", "Capture at the (+1/0) level of Y_Al in α-Al₂O₃, alone and with a neighbouring defect"], "method": "Every value is calculated by DFT, and not measured, in our plane-wave PAW DFT code. Each is under its method's name: the screened hybrid HSE06; DD-r²SCAN, which is r²SCAN with a share of 1/ε∞ = 0.322 of unscreened exact exchange; the middle-range hybrid HISS; or plain r²SCAN, whose gap is too narrow. The cell has 190 sites, on r²SCAN's lattice, with one mean-value k-point and smooth cutoffs centred on 510 eV (HSE06 and HISS) and 540 eV (DD-r²SCAN and r²SCAN). Each charge's start came from a search of many sites, shapes and spins in r²SCAN and HSE06, on an earlier build. HSE06 relaxed those starts. To find two states that a downhill path joins, one charge's structure is then given the other charge and relaxed. Each method relaxed both states at those spins, and followed each along the line through the minima, with closed shells kept unpolarised. Lower electronic states were searched for at both minima's structures, and not at the other points. The points take a looser SCF tolerance than the default, which moved a test's energy by under 0.2 meV. Where the carrier leaves its orbital on the defect, the difference of the two curves is extended as a straight line. Levels have Kumagai and Oba's correction (Phys. Rev. B 89, 195205), and count from that method's own band edges. The ions beyond the cell are added, as a second vibration that a point charge displaces, to the relaxation energies, Huang–Rhys factors, light, barriers and cross-sections. Cross-sections follow Alkauskas, Yan and Van de Walle (Phys. Rev. B 90, 075202), on each method's anharmonic curves. All take HSE06's electron–phonon coupling with the bands within 26 meV of the edge, uncorrected for the cell's charge, and a point charge's Sommerfeld factor at HSE06's harmonic mean mass. That analysis is by our own code. There is no spin–orbit coupling, dispersion term, vibrational entropy or narrowing of the gap by vibrations.", "lab_check": {"result": "This kind missed most of the marks that were set before it was compared with measurements. Only its levels passed. The figures are HSE06's, mostly for Si, Ge and GaN, and no gate oxide or silicon nitride was checked.", "levels": "Passed in HSE06 and DD-r²SCAN, and missed in the other two. 55 of 57 were found, and missed by 0.13 eV on average (10% of the gap), and by up to 0.67. DD-r²SCAN's missed by 0.13, HISS's by 0.18 and r²SCAN's by 0.28. Differences within a host missed by 0.14 eV, which is 90% of their mean size, though those over 0.2 eV had the right sign in 93% of pairs. The only three in oxides (Ga₂O₃ and ZnO) were all about 0.4 eV too shallow (34 to 71% of their depth). HSE06's gaps of GaN and AlN are 8% too narrow, and the other hybrids' 5 to 16% too wide. Oxides' gaps may be further off.", "relaxation_energies": "Missed. 20 were too large by 0.17 eV on average (53% of the measured mean), as an offset and not a factor, and the other hybrids' were larger still. In GaN about 0.07 eV of that comes from how the measured ones are defined. Changes within a host were good to 28%, and those over 0.1 eV had the right sign in 96% of pairs. Ten phonon energies were 37% too low, largely as they leave out the ions beyond the cell.", "light": "Missed. All 16 energies were too low, by 0.45 eV on average (17%; DD-r²SCAN's missed by 12% and HISS's by 11%) and by up to 1.3 in ZnO, though changes over 0.2 eV within a host all had the right sign. Ten widths in GaN were within 11% on average, but their order was unreliable.", "cross_sections": "Missed badly. 30 of 44 got a value. The 16 that release under three times their relaxation energy were off by a median factor of 10, and by up to 10⁵. The other 14 were off by a median factor of about 6,000, and by up to 10¹⁰ or more, nearly all too low, as were all 7 at attractive centres.", "barriers": "Missed. The cross-sections' own had a value for only 11, which missed by 0.02 eV on average, or as much as their size. Of the 16 classical barriers on the curves, 8 were under 0.1 eV, and the rest were 0.12 to 2.3 eV. So a high barrier or a small cross-section here doesn't show that the real capture is slow."}, "known_error": "A random sample, of 69 levels of 25 defects, was repeated in HSE06 in a cell about twice as large, at one k-point. In gaps over 2 eV the levels moved by 0.3% of the gap on average, the relaxation energies by 1.5% of their mean and the barriers by 5% of theirs. In narrower gaps those were 1.3%, 7% and 27%, the last mostly in a few cases. Cross-sections typically moved under twofold, but at worst by over 10⁵ (in Ge). By the later, fuller set of those repeats, about one in nine distances between the minima, and one in seven Huang–Rhys factors, moved by 10% or more. Searching 26 crossings in all coordinates changed their barriers by about 20% of their mean, and lowered 5 by over 0.1 eV. In a small cell, VASP's HSE06 repeated 172 sums of the two relaxation energies to 0.3% of their mean in the wider gaps, and to 0.5% in the narrower. In one more it ended in another electronic state, and was 55% higher. A barrier that rests on an extended curve is rough. Searching 61 defects again, with three times the random moves, found a lower state at 7 of their 183 stable charges (4%).", "definitions": "Q is the mass-weighted distance along the straight line from the higher charge's minimum (x = 0) to the lower's (x = 1). A charge's relaxation energy is its energy at the other's structure above its own minimum. Its phonon energy is from the cell's curvature along Q about that minimum, and its Huang–Rhys factor counts the phonons in its relaxation. A barrier on the curves is the least classical energy at which the two states meet, with the carrier at its band's edge. Tunnelling or a crossing off the line can make a real activation energy far lower, and a repulsive centre's field adds to it. Marcus's is (released − λ)²/4λ, for the mean relaxation energy λ, where the two are within twofold. A capture is inverted if it releases more than the final charge's relaxation energy. Light's energies are vertical ones, between the level and that band's edge. They're given where they lie in the gap and both charges keep the carrier on the defect, and don't show that it glows. A width is at half height, for a Gaussian. It takes one vibration along the line for all those in the cell, and so is narrower than they would give wherever soft and stiff ones both take part. A cross-section is for direct capture by many phonons alone, into one final structure, and is the coefficient over √(3kT/m), with the density-of-states mass. It leaves out capture through excited or hydrogen-like states, other vibrations, Auger capture and light, so a real one can be far larger. The carrier is taken to be in its band, though many oxides trap holes by themselves. A host's atom between the sites, with an empty site beside it, has sometimes just swung aside by about 1 Å, with its bonds whole. A small v is a vacancy.", "band_gap_eV": {"HSE06": 8.11, "DD-r²SCAN": 10.15, "HISS": 9.45, "r²SCAN": 7.15}, "level_above_valence_band_eV": {"HSE06": 0.95, "DD-r²SCAN": 1.88, "HISS": 1.34, "r²SCAN": 0.45}, "distance_between_the_minima_u½Å": {"HSE06": 2.72, "DD-r²SCAN": 2.86, "HISS": 2.89, "r²SCAN": 1.62}, "longest_move_of_an_atom_Å": {"HSE06": 0.22, "DD-r²SCAN": 0.23, "HISS": 0.24, "r²SCAN": 0.12}, "part_of_each_relaxation_energy_from_ions_beyond_the_cell_eV": 0.39, "states": [{"charge": 1, "net_spin_μB": 1, "structure_in_HSE06": "One Y lies 0.56 Å from a 6-fold site of Al, with 10 O at 2.02 to 3.06 Å. One La lies 0.55 Å from a 6-fold site of Al, with 10 O at 2.15 to 3.01 Å. Those two atoms are 3.47 Å apart.", "relaxation_energy_eV": {"HSE06": 0.96, "DD-r²SCAN": 1.29, "HISS": 1.26, "r²SCAN": 0.65}, "phonon_energy_meV": {"HSE06": 30, "DD-r²SCAN": 34, "HISS": 33, "r²SCAN": 30}, "Huang_Rhys_factor": {"HSE06": 23.0, "DD-r²SCAN": 30.0, "HISS": 30.0, "r²SCAN": 12.0}}, {"charge": 0, "net_spin_μB": 0, "structure_in_HSE06": "One Y lies 0.35 Å from a 6-fold site of Al, with 9 O at 2.04 to 3.05 Å. One La lies 0.55 Å from a 6-fold site of Al, with 9 O at 2.14 to 2.92 Å. Those two atoms are 3.42 Å apart.", "relaxation_energy_eV": {"HSE06": 1.61, "DD-r²SCAN": 1.89, "HISS": 1.9, "r²SCAN": 0.84}, "phonon_energy_meV": {"HSE06": 38, "DD-r²SCAN": 40, "HISS": 40, "r²SCAN": 38}, "Huang_Rhys_factor": {"HSE06": 36.0, "DD-r²SCAN": 41.0, "HISS": 42.0, "r²SCAN": 15.0}}], "electron_capture": {"reaction": "La_Al–Y_Al(+1) + e⁻ → La_Al–Y_Al(0)", "centre": "attractive", "energy_released_eV": {"HSE06": 7.16, "DD-r²SCAN": 8.27, "HISS": 8.11, "r²SCAN": 6.7}, "barrier_rests_on_an_extended_curve_in": "r²SCAN", "barrier_on_the_curves_eV": {"HSE06": "over 2.5", "DD-r²SCAN": "over 2.5", "HISS": "over 2.5", "r²SCAN": "over 2.5"}, "Marcus's_barrier_eV": {"HSE06": "over 2.5", "DD-r²SCAN": "over 2.5", "HISS": "over 2.5", "r²SCAN": "over 2.5"}, "emitted_light_eV": {"HSE06": 5.56, "DD-r²SCAN": 6.38, "HISS": 6.21, "r²SCAN": 5.87}, "its_width_at_0_K_eV": {"HSE06": 0.73, "DD-r²SCAN": 0.78, "HISS": 0.78, "r²SCAN": 0.59}, "absorbed_light_that_frees_the_carrier_eV": {"DD-r²SCAN": 9.56, "HISS": 9.36}, "doubts_on_the_cross_section": "In HSE06 the capture releases over three times its relaxation energy, where one vibration gives far too little, and other routes usually take over. An attractive centre often captures much faster through its hydrogen-like states.", "direct_multiphonon_cross_section_at_300_K_cm²": {"HSE06": "under 1e-24", "DD-r²SCAN": "under 1e-24", "HISS": "under 1e-24", "r²SCAN": "under 1e-24"}, "in_HSE06": {"coupling_eV_per_u½Å": 0.0009, "coupling_taken_at": "La_Al–Y_Al(0)", "Sommerfeld_factor_at_300_K": 10.0}}, "hole_capture": {"reaction": "La_Al–Y_Al(0) + h⁺ → La_Al–Y_Al(+1)", "centre": "neutral", "energy_released_eV": {"HSE06": 0.95, "DD-r²SCAN": 1.88, "HISS": 1.34, "r²SCAN": 0.45}, "barrier_rests_on_an_extended_curve_in": "DD-r²SCAN and HISS", "barrier_on_the_curves_eV": {"HSE06": 0.0, "HISS": 0.0, "r²SCAN": 0.02}, "Marcus's_barrier_eV": {"HSE06": 0.02, "DD-r²SCAN": 0.01, "HISS": 0.01, "r²SCAN": 0.03}, "emitted_light_eV": {"DD-r²SCAN": 0.59, "HISS": 0.08}, "absorbed_light_that_frees_the_carrier_eV": {"HSE06": 2.56, "DD-r²SCAN": 3.77, "HISS": 3.23, "r²SCAN": 1.29}, "doubts_on_the_cross_section": "A value over 2.0e-14 cm² passes what s-wave scattering allows at 300 K, so it only shows that the capture is very fast.", "direct_multiphonon_cross_section_at_300_K_cm²": {"HSE06": 3.9e-14, "DD-r²SCAN": 3.9e-15, "HISS": 3.8e-14, "r²SCAN": 9.5e-15}, "its_range_among_the_hybrids_in_decades": 1.0, "in_HSE06": {"coupling_eV_per_u½Å": 0.04, "coupling_taken_at": "La_Al–Y_Al(+1)", "Sommerfeld_factor_at_300_K": 1.0, "coefficient_at_300_K_cm³_per_s": 3.1e-07, "cross_section_cm²": {"150 K": 5.8e-14, "450 K": 3e-14}, "its_activation_energy_near_300_K_eV": -0.02}}, "agreement_between_methods": {"the_level_lies": {"in the gap's lower half": "HSE06, DD-r²SCAN, HISS and r²SCAN"}, "the_lower_barrier_on_the_curves_is": {"the hole's": "HSE06, DD-r²SCAN, HISS and r²SCAN"}, "the_electron's_capture_is": {"inverted": "HSE06, DD-r²SCAN, HISS and r²SCAN"}, "the_hole's_capture_is": {"not inverted": "HSE06 and r²SCAN", "inverted": "DD-r²SCAN and HISS"}, "range_of_λ_among_the_hybrids_as_percent_of_its_mean": 20}, "atoms_in_HSE06": {"orbital_that_takes_the_carrier": "By Löwdin's projections at x = 0.5 and one k-point, which can make like atoms differ, it has 35% on O6 (mostly p), 33% on O9 (mostly p) and 7% on La1 (mostly p), and 5% on the half of the atoms that is furthest from the defect.", "bonds_and_near_distances_that_change_most_Å_from_+1_to_0": ["O10–Y1 2.774 → 3.046", "O6–O9 2.12 → 2.38", "O12–Y1 2.845 → 3.075", "O11–Y1 2.805 → 3.000", "O9–Y1 2.512 → 2.329", "Al1–O9 1.961 → 1.814", "O7–Y1 2.421 → 2.318"], "columns": "atom | place at x = 0, in Å from the defect's middle | move to x = 1, in Å | moments at x = 0 and 1, in μB | Bader charges likewise", "nearest_atoms": ["Y1 | 1.16 -0.69 1.09 | 0.05 0.02 -0.22 | 0.00 0.00 | 2.20 2.20", "La1 | -1.16 0.69 -1.09 | -0.07 0.01 0.00 | 0.04 0.00 | 2.12 2.10", "O1 | 2.23 -2.38 1.39 | -0.01 0.02 0.01 | 0.00 0.00 | -1.64 -1.65", "O2 | -0.89 -0.73 1.29 | 0.05 -0.02 0.02 | 0.00 0.00 | -1.63 -1.65", "O3 | 2.06 1.14 1.44 | -0.01 -0.01 0.01 | 0.00 0.00 | -1.65 -1.66", "O4 | -2.42 -1.02 -0.79 | -0.01 -0.04 0.01 | 0.01 0.00 | -1.62 -1.64", "O5 | -2.19 2.54 -0.78 | -0.02 0.04 0.01 | 0.00 0.00 | -1.62 -1.63", "O6 | 1.02 0.59 -0.76 | -0.12 0.11 -0.07 | 0.38 0.00 | -1.26 -1.56", "O7 | 0.33 -1.91 -0.83 | -0.03 -0.02 -0.02 | 0.00 0.00 | -1.67 -1.67", "O8 | -2.77 0.66 -3.00 | -0.02 -0.01 -0.02 | 0.01 0.00 | -1.67 -1.68", "O9 | 2.69 -0.70 -0.90 | 0.05 -0.10 0.02 | 0.44 0.00 | -1.30 -1.67", "O10 | 0.40 -2.07 3.37 | 0.00 -0.03 0.06 | 0.00 0.00 | -1.71 -1.72", "O11 | 2.72 -0.57 3.42 | 0.02 0.01 0.04 | 0.00 0.00 | -1.71 -1.72", "O12 | 0.23 0.69 3.40 | -0.01 0.01 0.04 | 0.00 0.00 | -1.72 -1.73", "Al1 | 3.59 -2.15 0.07 | 0.00 0.02 -0.06 | 0.01 0.00 | 2.59 2.59"]}, "curves_in_HSE06": {"columns": "x | Q in u½Å | the cell's energy in eV above its own minimum, of La_Al–Y_Al(+1) | of La_Al–Y_Al(0). Brackets mark a point that the curve leaves out, as one charge's electrons are changing their state there or before it, and a dash one that wasn't obtained.", "points": ["-1.61 | -4.37 | 2.626 | 8.371", "-1.22 | -3.31 | 1.421 | 5.984", "-0.83 | -2.25 | 0.620 | 4.032", "-0.44 | -1.19 | 0.164 | 2.494", "0.00 | 0.00 | 0.000 | 1.213", "0.25 | 0.68 | 0.047 | 0.687", "0.50 | 1.36 | 0.175 | 0.308", "0.75 | 2.04 | 0.358 | 0.078", "1.00 | 2.72 | 0.569 | 0.000", "1.34 | 3.63 | (0.867) | 0.146", "1.68 | 4.56 | – | 0.611", "2.02 | 5.49 | – | 1.413", "2.37 | 6.43 | – | 2.616"]}, "host_crystal": {"primitive_cell_Å": ["-4.7596 0.0000 0.0000", "2.3798 -4.1219 0.0000", "-2.3798 1.3740 4.3321"], "supercell_matrix": [[-2, -3, -1], [0, 2, -1], [3, 0, -1]], "nearest_image_Å": 12.7, "means_over_directions_in_r²SCAN": {"optical_permittivity": 3.1, "static_permittivity": 10.1, "mean_longitudinal_optical_phonon_meV": 108}, "masses_of_one_band_and_valley_in_HSE06": {"electron": {"density_of_states": 0.38, "harmonic_mean": 0.38}, "hole": {"density_of_states": 2.1, "harmonic_mean": 0.9}}}, "run_times": ["HSE06 relaxation and search for lower electronic states in our DFT code, 3 runs (190 atoms): 20 to 26 s each on one H100.", "HSE06 in our DFT code: both charges' relaxations, the points of both curves, and the searches for lower electronic states (190 atoms): 149 s on one H100.", "HSE06 relaxation of the perfect supercell, and band edges in the primitive cell, in our DFT code (190 atoms): 22 s on one H200.", "HSE06 electron–phonon couplings with the band edges in our DFT code (190 atoms): 110 s on one H100.", "DD-r²SCAN in our DFT code: both charges' relaxations, the points of both curves, and the searches for lower electronic states (190 atoms): 198 s on one H100.", "DD-r²SCAN relaxation of the perfect supercell, and band edges in the primitive cell, in our DFT code (190 atoms): 14 s on one H200.", "HISS in our DFT code: both charges' relaxations, the points of both curves, and the searches for lower electronic states (190 atoms): 211 s on one H100.", "HISS relaxation of the perfect supercell, and band edges in the primitive cell, in our DFT code (190 atoms): 28 s on one H200.", "r²SCAN in our DFT code: both charges' relaxations, the points of both curves, and the searches for lower electronic states (190 atoms): 742 s on 32 vCPUs (AMD EPYC 9755).", "r²SCAN relaxation of the perfect supercell, and band edges in the primitive cell, in our DFT code (190 atoms): 12 s on 32 vCPUs (AMD EPYC)."]}